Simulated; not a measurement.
{"formula": "Ni2Si", "space_group": "Pnma", "property": "the elastic constants, and the bulk, shear and Young's moduli, in a hybrid", "method": {"name": "small strains in a hybrid, starting from the crystal as relaxed in r²SCAN0", "program": "dft", "run_in": "r²SCAN0", "as_run": ["The DFT code strained the relaxed crystal in r²SCAN0. Its stresses are corrected for a coarse k-mesh by runs of r²SCAN. r²SCAN has next to no gap there, so that correction is rough. With unscreened exchange a metal's shear constants may be further off."], "by_quantity": ["bulk modulus: r²SCAN0, Hill's mean"], "in_general": "The crystal is strained slightly along each independent direction, in the hybrid that relaxed it and its own magnetic order. Each cell's atoms are relaxed on a coarse k-mesh, and r²SCAN's change of stress on a fine one corrects for that, except in a magnetic or correlated insulator, or where a strain nearly closes r²SCAN's gap. The moduli are Hill's means at 0 K. The DFT code relaxes the crystal and each strained cell's atoms, and gives the stresses. Our own scripts combine them and fit the constants."}, "caution": "Some of these results are doubtful; see the notes after them.", "structure": {"cell": {"a": 5.041, "b": 3.616, "c": 6.876}, "sites": [["Ni", "4c", 0.04, 0.25, 0.1966], ["Ni", "4c", 0.1633, 0.25, 0.5616], ["Si", "4c", 0.2212, 0.25, 0.8836]], "relaxed_in": "r²SCAN0", "starting_structure": "a measured one from the Crystallography Open Database"}, "values": {"bulk_modulus_in_GPa": 220, "shear_modulus_in_GPa": 87, "Young's_modulus_in_GPa": 230}, "notes_on_the_results": {"notes": ["The DFT code strained the relaxed crystal in r²SCAN0. Its stresses are corrected for a coarse k-mesh by runs of r²SCAN. r²SCAN has next to no gap there, so that correction is rough. With unscreened exchange a metal's shear constants may be further off.", "Elastic constants in GPa (atoms relaxed under strains of about 2%, x along a and y in the plane of a and b): C₁₁ = 220, C₁₂ = 192, C₁₃ = 164, C₂₂ = 395, C₂₃ = 179, C₃₃ = 406, C₄₄ = 93.2, C₅₅ = 87.3, C₆₆ = 123.", "A polycrystal, by Hill's mean: bulk modulus 220 GPa, shear modulus 86.9 GPa, Young's modulus 230 GPa, Poisson's ratio 0.33.", "With 108 k-points on the coarse mesh in place of 90, the bulk and shear moduli are 222 and 88.8 GPa, and single strains' stiffnesses move by up to 23%.", "Held at the hybrid's lattice and not its own, and with its atoms relaxed, r²SCAN gives a bulk modulus of 224 GPa and a shear modulus of 74.1 GPa."], "on_the_method": {"caveats": ["With 108 k-points on the coarse mesh in place of 90, the bulk and shear moduli are 222 and 88.8 GPa, and single strains' stiffnesses move by up to 23%."]}}, "run_times": {"this_calculation": ["r²SCAN relaxation in a fixed cell for the elastic constants, 7 runs (12 atoms, 1,728 k-points, 5 steps): 80 s to 5.3 min each on 16 vCPUs, summing to 27 min.", "r²SCAN0 relaxation in a fixed cell for the elastic constants, 6 runs (12 atoms, 90 k-points): from 3.5 min to 8.2 min (both of those: 5 steps) on 16 vCPUs, summing to 33 min.", "r²SCAN single point for the elastic constants, 12 runs (12 atoms): from 7 s to 11 s (both of those: 90 k-points) on 4 vCPUs (AMD EPYC), summing to 1.8 min.", "r²SCAN single point for the elastic constants, 6 runs (12 atoms, 1,728 k-points): 30 to 67 s each on 16 vCPUs, summing to 4.5 min.", "r²SCAN0 single point for the elastic constants, 6 runs (12 atoms, 108 k-points): 68 s to 2.1 min each on 16 vCPUs (AMD EPYC), summing to 9.2 min.", "Together these used 20 vCPU-hours."]}}